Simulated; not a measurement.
{"formula": "Pd2TiIn", "space_group": "Fm-3m", "property": "relaxed structure and ground state", "method": {"name": "revPBE", "program": "dft", "in_general": "The crystal is relaxed with density functional theory in a plane-wave PAW code, using revPBE, a GGA functional, with spin. DFT starts from a learned potential's guess (PET-MAD or PET-OMat) where that lies near the starting structure, and from the starting structure too where the guess goes far. A few collinear magnetic orders are tried wherever a moment survives, and the relaxation keeps the starting symmetry unless such an order lowers it. All this is at 0 K, for perfectly ordered crystals, without zero-point energy, spin–orbit coupling, a Hubbard U or long-range dispersion forces."}, "values": {"volume_Å3_per_atom": 17.14, "density_g_per_cm3": 9.1, "formation_energy_eV_per_atom": -0.554, "band_gap_eV": 0.0, "magnetic_order": "none"}, "structure": {"cell": {"a": 6.496}, "sites": [["Pd", "8c", 0.25, 0.25, 0.25], ["Ti", "4a", 0, 0, 0], ["In", "4b", 0.5, 0.5, 0.5]], "relaxed_in": "revPBE", "starting_structure": "a calculated one from the Materials Cloud three-dimensional crystals database, as copied in the data set Massive Atomic Diversity", "before_relaxation": {"space_group": "Fm-3m", "cell": {"a": 6.359}, "sites": [["Pd", "8c", 0.25, 0.25, 0.25], ["Ti", "4a", 0, 0, 0], ["In", "4b", 0.5, 0.5, 0.5]]}}, "notes_on_the_results": {"notes": ["Relaxed Pd₂TiIn: space group Fm-3m, 4 atoms in the primitive cell, 17.14 Å³ per atom, 9.10 g/cm³", "Neighbours: Pd has 4 Ti at 2.81 Å, 4 In at 2.81 Å and 6 Pd at 3.25 Å. Ti has 8 Pd at 2.81 Å and 6 In at 3.25 Å. In has 8 Pd at 2.81 Å and 6 Ti at 3.25 Å.", "Formation energy: −0.554 eV per atom, from fcc Pd (space group Fm-3m, ferromagnetic in revPBE, unlike the real metal), hcp Ti (space group P6_3/mmc) and tetragonal In (space group I4/mmm).", "Magnetism: no moments. No lower state came from starting with parallel or opposed spins. The first, coarse run had moments, which died in the relaxation.", "Band gap (revPBE): none, so it is a metal. The density of states at the Fermi level, averaged over about 0.1 eV, is 0.94 per eV per atom."]}, "run_times": {"this_calculation": ["revPBE single point, 12 runs: from 4 s (4 atoms, 5×5×5 k-mesh, spin-polarised) to 8 s (8 atoms, 256 k-points, spin-polarised, light settings) on 4 vCPUs (AMD EPYC), summing to 65 s.", "revPBE relaxation, 3 runs (4 atoms): from 7 s (15×15×15 k-mesh, 2 steps) to 11 s (8×8×8 k-mesh, spin-polarised, 5 steps) on 4 vCPUs, summing to 27 s.", "revPBE single point with band energies (4 atoms, 9×9×9 k-mesh, bands at 108 k-points): 5 s on 4 vCPUs (AMD EPYC).", "Together these used 6.5 vCPU-minutes."]}}